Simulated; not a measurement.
{"formula": "C11H13BrN2O2S2", "space_group": "P-1", "property": "spin–orbit splittings at the band edges", "method": {"name": "r²SCAN with spin–orbit coupling", "program": "dft", "known_error": "In our tests on 11 semiconductors with no atom heavier than tellurium, r²SCAN's split-off energies were typically 5% under the measured ones (in Carrier and Wei, arXiv:cond-mat/0403409), while its gaps are usually too narrow, and its spin splittings have had only one test against measurement (Sakano et al., arXiv:1205.3005)."}, "notes": ["The bands, and so the gap, were made self-consistent with spin–orbit coupling, with no atom moved.", "The crystal has an inversion, which with time reversal keeps every level twofold, so no band's spins are split.", "Coordinates of k are in the reciprocal axes of the conventional cell.", "The remaining notes are on the crystal's structure and ground state.", "In a crystal of molecules, the gap in r²SCAN+rVV10 was typically 35 to 45% narrower than by G₀W₀ in our tests."], "structure": {"cell": {"a": 5.189, "b": 11.38, "c": 12.393, "alpha": 103.88, "beta": 101.03, "gamma": 103.59}, "sites": [["C", "2i", 0.0045, 0.261, 0.0698], ["C", "2i", 0.0318, 0.7235, 0.5313], ["C", "2i", 0.1351, 0.0784, 0.3633], ["C", "2i", 0.2193, 0.3399, 0.8995], ["C", "2i", 0.239, 0.229, 0.9239], ["C", "2i", 0.3309, 0.3743, 0.8142], ["C", "2i", 0.3703, 0.1511, 0.8607], ["C", "2i", 0.4119, 0.6598, 0.3338], ["C", "2i", 0.465, 0.0284, 0.1596], ["C", "2i", 0.4632, 0.3003, 0.751], ["C", "2i", 0.4789, 0.1872, 0.7763], ["H", "2i", 0.0575, 0.7892, 0.8707], ["H", "2i", 0.0603, 0.0963, 0.2824], ["H", "2i", 0.1086, -0.0224, 0.3497], ["H", "2i", 0.1422, 0.3554, 0.1184], ["H", "2i", 0.1194, 0.4, 0.9466], ["H", "2i", 0.1756, 0.7316, 0.9873], ["H", "2i", 0.1578, 0.5749, 0.4555], ["H", "2i", 0.2532, 0.9712, 0.1444], ["H", "2i", 0.3502, 0.1321, 0.4021], ["H", "2i", 0.4163, 0.5674, 0.3431], ["H", "2i", 0.4187, 0.8701, 0.2725], ["H", "2i", 0.4397, 0.9297, 0.7479], ["H", "2i", 0.4643, 0.1013, 0.117], ["O", "2i", 0.1438, 0.1876, 1.0056], ["O", "2i", 0.3811, 0.0466, 0.8927], ["N", "2i", 0.1675, 0.6682, 0.4626], ["N", "2i", 0.2927, 0.7271, 0.395], ["S", "2i", 0.067, 0.882, 0.5388], ["S", "2i", 0.151, 0.3565, 0.398], ["Br", "2i", 0.2868, 0.5263, 0.7847]], "relaxed_in": "r²SCAN+rVV10", "starting_structure": "a measured one from the Crystallography Open Database"}, "values": {"r²SCAN_gap_without_the_coupling_eV": 2.28, "r²SCAN_gap_with_the_coupling_eV": 2.28, "valence_top_at": "zone-boundary point k = (0.5, 0, 0)", "conduction_bottom_at": "near k = (−0.4, 0.56, 0.5)", "valence_spin_splitting_meV": 0, "valence_spin_splitting_coefficient_α_eV_Å": 0, "conduction_spin_splitting_meV": 0, "conduction_spin_splitting_coefficient_α_eV_Å": 0}, "ground_state": {"method": "r²SCAN+rVV10", "program": "dft", "energy_above_hull_meV_per_atom": 305, "magnetic_order": "none"}, "notes_on_the_results": {"notes": ["Without the coupling, neither edge is a threefold level that lies clear of the other bands, so no split-off energy is given.", "The remaining notes are on the crystal's structure and ground state.", "Its volume ends 6% smaller than in the measured structure from which it began. The calculation leaves out thermal and zero-point expansion."]}, "run_times": {"this_property": ["r²SCAN single point, 2 runs (62 atoms): 8 s (16 k-points) and 54 s (80 k-points) on 16 vCPUs.", "r²SCAN single point with band energies, 3 runs (62 atoms, 16 k-points): from 13 s (bands at 15 k-points) to 20 s (bands at 82 k-points) on 16 vCPUs (AMD EPYC), summing to 51 s.", "r²SCAN+SOC single point with band energies (62 atoms, 16 k-points, with a search for the band edges over many further k-points): 19 s on 16 vCPUs (AMD EPYC).", "Together these used 35 vCPU-minutes."]}}